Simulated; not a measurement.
{"formula": "Cd3BeSe4", "space_group": "P-43m", "property": "lattice thermal conductivity", "of": {"temperature_K": 300}, "method": {"name": "the phonons' Boltzmann equation with three-phonon, four-phonon and isotope scattering, and wave-like tunnelling between branches, on forces from r²SCAN+rVV10", "program": "The DFT code, phono3py 4.13 and FourPhonon 1.3, with our own scripts for the force constants", "known_error": "In our test of r²SCAN near 300 K on 44 crystals that are bonded in three dimensions, it lay typically 13% above single crystals' measured values and 50% above polycrystals', and one in ten was off by a factor of 2."}, "notes": ["Cd and Be are ordered here on sites with like surroundings, over which a real sample may mix them at random. The conductivity is the ordered model's. Scattering by disorder is left out, so the disordered alloy's may be several times lower, above all where it mixes unlike masses.", "The conductivity is a mean over directions, for the perfect lattice as it is at 0 K, whether or not that survives to this temperature.", "The force constants were fitted to the forces in 78 randomly displaced supercells, with Born charges found by perturbation theory with r²SCAN.", "The strongest bonds set the cubic forces' share, which says little of a loosely held atom.", "The carriers' medians are weighted by the heat that each mode carries, and that of the free path needn't be the product of the other two. These medians follow whichever modes still carry the heat, so more scattering can raise them.", "Branches are counted from the lowest at each wavevector.", "The phonons' mesh has 1,331 wavevectors, and a listed mode's share of the heat is that of all its equivalent wavevectors together. The modes nearest Γ also stand for the longer waves that the mesh misses, so their shares, and those of the lowest frequencies, depend on the mesh. The four-phonon rates are sampled at random, so the lifetime and share of a mode that is scattered mostly that way can be far off.", "Tunnelling between branches is in the conductivity, and is left out of the shares of the heat and of the medians.", "The grains' walls are taken to scatter every phonon.", "Wavevectors q are in the reciprocal axes of the conventional cell.", "The remaining notes are on the crystal's structure and ground state.", "The gap in r²SCAN+rVV10 is typically 20 to 30% too narrow, by our tests."], "caution": "Some of these results are doubtful; see the notes after them.", "structure": {"cell": {"a": 5.855}, "sites": [["Cd", "3c", 0, 0.5, 0.5], ["Be", "1a", 0, 0, 0], ["Se", "4e", 0.2238, 0.2238, 0.2238]], "relaxed_in": "r²SCAN+rVV10", "starting_structure": "a calculated one from the Alexandria database"}, "values": {"conductivity_W_per_m_K": 5.2, "isotopically_pure_conductivity_W_per_m_K": 5.3, "conductivity_in_100_nm_grains_W_per_m_K": 2.9, "frequency_below_which_heat_is_carried_in_100_nm_grains_cm-1": {"50%": 45, "90%": 88}, "percent_of_heat_by_the_lowest_three_branches_in_100_nm_grains": 53, "lattice_thermal_diffusivity_mm2_per_s": 3.3, "isochoric_heat_capacity_MJ_per_m3_K": 1.54, "heat_carriers": {"median_free_path_nm": 62, "median_speed_km_per_s": 1.7, "median_lifetime_ps": 33, "percent_of_heat_capacity_that_carries_half_the_heat": 1.2}, "frequency_below_which_heat_is_carried_cm-1": {"50%": 36, "90%": 73}, "percent_of_heat_by_frequency_cm-1": {"0 to 20": 27, "20 to 30": 16, "30 to 40": 15, "40 to 50": 13, "50 to 60": 6, "60 to 70": 10, "70 to 80": 6, "80 to 90": 1, "90 to 100": 2, "over 100": 4}, "percent_of_heat_by_branch": {"1": 26, "2": 22, "3": 20, "4": 1, "5": 3, "6": 12, "7 to 24": 15}, "modes_that_carry_the_most_heat": [{"branch": 3, "at": "q = (1/11, 0, 0)", "equivalent_wavevectors": 6, "frequency_cm-1": 19, "speed_km_per_s": 3.7, "lifetime_ps": 130, "percent_of_heat": 5.9}, {"branch": 2, "at": "q = (1/11, 0, 0)", "equivalent_wavevectors": 6, "frequency_cm-1": 11, "speed_km_per_s": 2.1, "lifetime_ps": 350, "percent_of_heat": 5.3}, {"branch": 1, "at": "q = (1/11, 0, 0)", "equivalent_wavevectors": 6, "frequency_cm-1": 11, "speed_km_per_s": 2.1, "lifetime_ps": 350, "percent_of_heat": 5.3}, {"branch": 3, "at": "q = (1/11, 1/11, 0)", "equivalent_wavevectors": 12, "frequency_cm-1": 29, "speed_km_per_s": 3.8, "lifetime_ps": 62, "percent_of_heat": 5.1}, {"branch": 1, "at": "q = (1/11, 1/11, 0)", "equivalent_wavevectors": 12, "frequency_cm-1": 11, "speed_km_per_s": 1.5, "lifetime_ps": 280, "percent_of_heat": 3.5}, {"branch": 3, "at": "q = (2/11, 1/11, 0)", "equivalent_wavevectors": 24, "frequency_cm-1": 43, "speed_km_per_s": 3.2, "lifetime_ps": 33, "percent_of_heat": 3.2}, {"branch": 1, "at": "q = (2/11, 1/11, 0)", "equivalent_wavevectors": 24, "frequency_cm-1": 20, "speed_km_per_s": 1.9, "lifetime_ps": 75, "percent_of_heat": 2.6}, {"branch": 2, "at": "q = (1/11, 1/11, 0)", "equivalent_wavevectors": 12, "frequency_cm-1": 18, "speed_km_per_s": 2.3, "lifetime_ps": 67, "percent_of_heat": 2.0}], "heat_capacity_weighted_anharmonic_linewidth_percent_of_frequency": 1.3, "cubic_forces_at_classical_thermal_displacements_percent_of_harmonic": 21, "four_phonon_percent_of_heat_carrying_phonons_scattering": 20, "tunnelling_percent_of_conductivity": 3}, "ground_state": {"method": "r²SCAN+rVV10", "program": "dft", "energy_above_hull_meV_per_atom": 37, "magnetic_order": "none"}, "notes_on_the_results": {"notes": ["The conductivity would be 69% higher without four-phonon scattering, and 1% lower in the relaxation-time approximation. The rise without four-phonon scattering is more than those collisions' share suggests, partly since it rests on modes with little other scattering, which are sampled coarsely.", "Our own correction for the longest sound waves, which phono3py's mesh samples poorly, gives 12% of the conductivity.", "Tunnelling isn't calculated again for the mean values without four-phonon scattering, with one isotope of each element and in grains, but is held at 0.13 W/(m K).", "By the fitted force constants, the lowest optical mode at Γ is 43 cm⁻¹, with 69% of its kinetic energy on Cd and 31% on Se; and the lowest mode of the waves that double the cell, at R, is 34 cm⁻¹, with 63% of its kinetic energy on Cd and 37% on Se. Under 40 cm⁻¹ the fit can be off by tens of cm⁻¹, and can hide a weak instability.", "A separate calculation of its harmonic spectrum, by frozen waves, found no imaginary mode at its own wavevectors."]}, "run_times": {"this_property": ["Drawing of randomly displaced supercells: 1 s on 4 vCPUs (AMD EPYC).", "r²SCAN+rVV10 single point, 56 runs: from 9 s (32 atoms, 9 k-points) to 29 s (40 atoms, 16 k-points) on 16 vCPUs (AMD EPYC), summing to 14 min.", "r²SCAN+rVV10 single point, 26 runs: from 22 s (32 atoms, 6 k-points) to 53 s (40 atoms, 4 k-points) on 4 vCPUs (AMD EPYC), summing to 16 min.", "r²SCAN DFPT permittivity and Born charges with their ground state (8 atoms, 5×5×5 k-mesh, further k-points of its own for the field's response): 50 s on 4 vCPUs (Intel Xeon 6975P-C).", "phono3py and FourPhonon, phonon Boltzmann transport with three-phonon scattering and randomly sampled four-phonon processes, after a fit of force constants to given forces (8 atoms, 1,331 three-phonon q-points): 50 s on 16 vCPUs (Intel Xeon).", "Together these used 5.2 vCPU-hours."]}}